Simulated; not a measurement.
{"formula": "Sr2FeAlO5", "space_group": "Cmc2_1", "property": "electric field gradients and quadrupole couplings", "method": {"name": "r²SCAN+U (U = 2.5 eV on Fe)", "program": "dft", "known_error": "In our tests on 74 crystals, none a known magnet or with a U, 83 quadrupole couplings lay typically 10% from the measured ones, but small ones can be far off, and in four salts with nearly degenerate d orbitals Fe's Mössbauer splittings were mostly 1.6 to 3 times too large."}, "notes": ["The gradients are for atoms at rest. Vzz is the tensor's principal value of largest size. A coupling is the size of eQVzz/h, for the isotope's tabulated quadrupole moment Q (Stone, IAEA, INDC(NDS)-0833, 2021). A site's number counts its element's sites in the structure's order.", "The gradients are those of the magnetic state, whose order, uneven filling of the orbitals or slight distortion can give a site a gradient or an asymmetry that the structure's symmetry forbids. Where it makes a site's atoms differ, the largest is given. An NQR line leaves out the hyperfine field of that order, which would split it.", "The remaining notes are on the crystal's structure and ground state.", "In our tests on oxides, the gap in r²SCAN with a U missed measured ones by 0.5 eV on average, and was about as often too wide as too narrow.", "r²SCAN+U can choose the wrong magnetic order, or give one to a crystal that really has none."], "values": {"sites": {"Sr1": {"Vzz_1e21_V_per_m2": -11.0, "asymmetry": 0.15, "isotope": "87Sr", "quadrupole_coupling_size_MHz": 81.2, "highest_NQR_line_MHz": 13.5}, "Sr2": {"Vzz_1e21_V_per_m2": -1.24, "asymmetry": 0.1, "isotope": "87Sr", "quadrupole_coupling_size_MHz": 9.14, "highest_NQR_line_MHz": 1.52}, "Fe": {"Vzz_1e21_V_per_m2": 4.75, "asymmetry": 0.27}, "Al": {"Vzz_1e21_V_per_m2": 2.03, "asymmetry": 0.08, "Vzz_axis": "at 83° to its shortest bond (to O)", "isotope": "27Al", "quadrupole_coupling_size_MHz": 7.2, "highest_NQR_line_MHz": 2.16}, "O1": {"Vzz_1e21_V_per_m2": 3.7, "asymmetry": 0.75, "isotope": "17O", "quadrupole_coupling_size_MHz": 2.29, "highest_NQR_line_MHz": 0.631}, "O2": {"Vzz_1e21_V_per_m2": 4.79, "asymmetry": 0.55, "isotope": "17O", "quadrupole_coupling_size_MHz": 2.97, "highest_NQR_line_MHz": 0.845}, "O3": {"Vzz_1e21_V_per_m2": 2.42, "asymmetry": 0.18, "isotope": "17O", "quadrupole_coupling_size_MHz": 1.5, "highest_NQR_line_MHz": 0.446}, "O4": {"Vzz_1e21_V_per_m2": 3.25, "asymmetry": 0.73, "isotope": "17O", "quadrupole_coupling_size_MHz": 2.01, "highest_NQR_line_MHz": 0.556}, "O5": {"Vzz_1e21_V_per_m2": 2.34, "asymmetry": 0.12, "isotope": "17O", "quadrupole_coupling_size_MHz": 1.45, "highest_NQR_line_MHz": 0.433}}}, "structure": {"cell": {"a": 3.205, "b": 14.14, "c": 10.3}, "sites": [["Sr", "4a", 0, 0.1095, 0], ["Sr", "4a", 0, 0.1336, 0.3684], ["Fe", "4a", 0, 0.2176, 0.6547], ["Al", "4a", 0, 0.4416, 0.2344], ["O", "4a", 0, 0.0488, 0.6555], ["O", "4a", 0, 0.2893, 0.0326], ["O", "4a", 0, 0.3191, 0.2858], ["O", "4a", 0, 0.3487, 0.6774], ["O", "4a", 0, 0.4994, 0.3838]], "relaxed_in": "r²SCAN+U (U = 2.5 eV on Fe)", "starting_structure": "a calculated one from the Alexandria database"}, "ground_state": {"method": "r²SCAN+U", "program": "dft", "energy_above_hull_meV_per_atom": 90, "magnetic_order": "antiferromagnetic"}, "notes_on_the_results": {"notes": ["Among the atoms of Al, Vzz lies along 2 different directions.", "By Löwdin's projections, Al's p orbital along the axis of Vzz holds 0.41 electrons, and the two across it 0.44 each on average. These counts move charge from anions to cations, so they compare only between sites with like neighbours, and to about 0.03 electron. In our tests an imbalance of under 0.2 electron followed the gradient poorly."]}, "run_times": {"this_property": ["r²SCAN+U single point with electric field gradients (36 atoms, 96 k-points, spin-polarised): 96 s on 16 vCPUs (AMD EPYC).", "r²SCAN+U single point (36 atoms, 96 k-points, spin-polarised): 2.1 min on 16 vCPUs (AMD EPYC).", "Together these used 59 vCPU-minutes."]}}